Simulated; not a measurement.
{"material": "amorphous HfTiO₄ on InAlAs₂", "family": "amorphous insulators on silicon, germanium and other cubic channels", "design": {"channel": "InAlAs2", "host": "Ti", "guest": "Hf", "share": 0.5, "nitrogen": 0}, "what": "one cell of amorphous HfTiO₄", "formula": "Hf17Ti17O68", "method": "Quenched from the melt with the learned potential PET-MAD, which also gave the vibrations, and relaxed with its cell in r²SCAN (our DFT code). The gap with vibrations is from one snapshot, so its difference from the gap at rest is noisy. A gap is at Γ. It passes over one filled level for every 20 anions, and up to as many empty ones that are spread over fewer than ten atoms. The optical permittivity is from r²SCAN in VASP.", "check_against_measurements": {"summary": "This method failed its check, against internal photoemission from one group on 12 channels and photoemission from seven groups on silicon. Between channels, a change in the insulator's conduction edge over the channel's valence edge was 0.68 eV off (root mean square), where 0.5 was allowed and predicting no change gives 0.70. A change of insulator was 0.69 eV off for electrons, against 0.64, and 0.87 for holes, against 0.92. Without silica, both were about twice as far off as predicting no change. Against internal photoemission, the conduction edges of insulators other than silica lay 0.5 eV too low on silicon, on average, and 0.5 eV too high on germanium. Barriers for holes were 0.7 eV too high on average, and Al₂O₃'s and HfO₂'s on silicon 0.9 to 2.3 eV too high. Nine of the alloy channels weren't compared, SiGe among them. The channel's gap, which the barrier for electrons subtracts, is unchecked, as are the density, the permittivity and the bonds.", "properties": {}}, "caveats": ["By our own rule, a cell is partly crystallised if its cations' strongest Bragg peak is over half a perfect crystal's. Glassy ones have 0.15 to 0.4 of it, and some lie between.", "The hybrid's gaps of these glasses can miss those of real films by about 2 eV either way. Silica's is 9.9 eV against a measured 8.9 (Afanas'ev and Stesmans, 2000)."], "quench_ps": 13.8, "partly_crystallised": false, "density_g_cm3": 6.201, "optical_permittivity_zz": 4.388, "gap_ev": {"r2scan": 3.611, "hse06": 4.793, "dielectric_dependent_pbe0": 5.349, "dielectric_dependent_pbe0_with_vibrations": 5.184}, "cations": {"Hf": {"anions_around": 6.471, "median_bond_angstrom": 2.11}, "Ti": {"anions_around": 5.353, "median_bond_angstrom": 1.915}}, "largest_force_left_ev_angstrom": 0.041, "structure_from_learned_potential": {"lattice_angstrom": [[10.993, 0.0, 0.0], [0.0, 10.993, 0.0], [0.0, 0.0, 10.993]], "sites_fractional": [["O", 0.0501, 0.7615, 0.744], ["O", 0.5996, 0.4834, 0.4808], ["O", 0.8855, 0.455, 0.8198], ["O", 0.7821, 0.7488, 0.133], ["Ti", 0.3804, 0.5114, 0.7549], ["O", 0.6189, 0.7614, 0.4771], ["O", 0.3684, 0.5089, 0.3911], ["O", 0.0781, 0.1284, 0.6694], ["O", 0.4389, 0.2884, 0.4048], ["Ti", 0.1151, 0.4542, 0.1844], ["Hf", 0.6067, 0.0448, 0.8243], ["Hf", 0.3272, 0.3782, 0.0238], ["O", 0.0663, 0.3129, 0.5004], ["O", 0.2709, 0.9779, 0.0919], ["Hf", 0.2584, 0.3621, 0.432], ["O", 0.0002, 0.7194, 0.2664], ["O", 0.6145, 0.2239, 0.9346], ["Hf", 0.743, 0.8289, 0.598], ["Ti", 0.9629, 0.3722, 0.6163], ["O", 0.7563, 0.3792, 0.0338], ["O", 0.9577, 0.8936, 0.0776], ["O", 0.8739, 0.2508, 0.6798], ["O", 0.6676, 0.3914, 0.7285], ["O", 0.6882, 0.9423, 0.9881], ["Hf", 0.3581, 0.8549, 0.2081], ["O", 0.1087, 0.7382, 0.0392], ["Hf", 0.463, 0.1427, 0.5306], ["Ti", 0.9729, 0.2022, 0.091], ["O", 0.2626, 0.1062, 0.8282], ["O", 0.0158, 0.5511, 0.6188], ["O", 0.3872, 0.7605, 0.0526], ["O", 0.8743, 0.9588, 0.6268], ["O", 0.53, 0.1442, 0.6938], ["O", 0.855, 0.7633, 0.4403], ["Ti", 0.307, 0.9872, 0.9307], ["Hf", 0.5301, 0.4291, 0.316], ["O", 0.1001, 0.1247, 0.1455], ["Hf", 0.0273, 0.8654, 0.3823], ["Ti", 0.8285, 0.437, 0.1825], ["Ti", 0.951, 0.7102, 0.1091], ["Ti", 0.2846, 0.8696, 0.4733], ["O", 0.3748, 0.9885, 0.5302], ["Hf", 0.0897, 0.1181, 0.4852], ["O", 0.2695, 0.4918, 0.6174], ["O", 0.9964, 0.9953, 0.8607], ["Ti", 0.0417, 0.4058, 0.892], ["Ti", 0.5884, 0.0152, 0.2813], ["Hf", 0.9233, 0.6311, 0.7824], ["Ti", 0.5615, 0.8166, 0.0093], ["O", 0.9046, 0.7337, 0.9238], ["O", 0.9549, 0.3313, 0.2069], ["O", 0.9655, 0.533, 0.1014], ["O", 0.3904, 0.7741, 0.367], ["O", 0.8378, 0.4624, 0.5339], ["O", 0.2256, 0.1709, 0.3809], ["O", 0.1352, 0.9392, 0.5224], ["O", 0.5097, 0.5747, 0.6633], ["O", 0.3244, 0.7379, 0.5715], ["O", 0.9732, 0.0378, 0.3802], ["O", 0.7718, 0.6626, 0.6755], ["O", 0.8161, 0.5651, 0.2985], ["O", 0.2361, 0.5407, 0.1071], ["Ti", 0.6191, 0.2802, 0.0937], ["Hf", 0.9563, 0.5949, 0.4297], ["O", 0.4884, 0.3837, 0.1321], ["Ti", 0.6813, 0.5069, 0.6216], ["O", 0.3538, 0.2009, 0.0512], ["O", 0.9427, 0.2582, 0.9308], ["O", 0.6903, 0.3582, 0.2498], ["O", 0.3933, 0.5257, 0.9299], ["O", 0.6055, 0.1391, 0.1774], ["O", 0.1339, 0.3518, 0.0247], ["O", 0.552, 0.8467, 0.1984], ["O", 0.1992, 0.8848, 0.3099], ["O", 0.4681, 0.9487, 0.9123], ["O", 0.2415, 0.3397, 0.2326], ["O", 0.6383, 0.9082, 0.7133], ["O", 0.7782, 0.1099, 0.8171], ["O", 0.0944, 0.495, 0.3465], ["O", 0.6067, 0.6995, 0.9325], ["Hf", 0.7718, 0.2954, 0.8512], ["Ti", 0.9258, 0.0734, 0.731], ["O", 0.2986, 0.2424, 0.5885], ["O", 0.218, 0.8561, 0.8837], ["O", 0.32, 0.3473, 0.8271], ["O", 0.0951, 0.5606, 0.8674], ["Hf", 0.4665, 0.6449, 0.4778], ["O", 0.2975, 0.6551, 0.7815], ["Hf", 0.2605, 0.6664, 0.9631], ["Hf", 0.1721, 0.6541, 0.6419], ["Ti", 0.2257, 0.2346, 0.7361], ["Hf", 0.7035, 0.7327, 0.299], ["O", 0.4109, 0.0234, 0.2707], ["O", 0.5643, 0.6121, 0.2947], ["O", 0.5996, 0.0698, 0.4336], ["O", 0.0944, 0.7153, 0.4819], ["Hf", 0.2717, 0.1384, 0.1991], ["O", 0.7443, 0.9315, 0.2721], ["O", 0.8415, 0.1104, 0.1084], ["Ti", 0.8045, 0.9455, 0.1082], ["Ti", 0.042, 0.8466, 0.9068], ["O", 0.0926, 0.347, 0.7467]]}, "structure_after_r2scan": {"lattice_angstrom": [[10.924, 0.091, -0.076], [0.091, 11.077, -0.042], [-0.076, -0.042, 10.925]], "sites_fractional": [["O", 0.0485, 0.756, 0.7443], ["O", 0.6005, 0.4905, 0.48], ["O", 0.8834, 0.4538, 0.8191], ["O", 0.7804, 0.752, 0.132], ["Ti", 0.385, 0.5079, 0.7559], ["O", 0.6166, 0.7642, 0.4752], ["O", 0.3679, 0.5122, 0.3888], ["O", 0.0785, 0.1291, 0.6688], ["O", 0.4423, 0.2943, 0.4123], ["Ti", 0.1177, 0.4534, 0.1863], ["Hf", 0.6058, 0.0451, 0.826], ["Hf", 0.3299, 0.378, 0.0202], ["O", 0.066, 0.3128, 0.4983], ["O", 0.2741, 0.9802, 0.0888], ["Hf", 0.262, 0.3663, 0.4379], ["O", 0.9997, 0.7207, 0.2663], ["O", 0.6148, 0.2238, 0.9346], ["Hf", 0.7417, 0.829, 0.5966], ["Ti", 0.962, 0.3707, 0.6152], ["O", 0.7562, 0.3783, 0.033], ["O", 0.9575, 0.8924, 0.0779], ["O", 0.8727, 0.2511, 0.6784], ["O", 0.6631, 0.3908, 0.7271], ["O", 0.6854, 0.9435, 0.9898], ["Hf", 0.3573, 0.8569, 0.2092], ["O", 0.1088, 0.7365, 0.0394], ["Hf", 0.4606, 0.1414, 0.5302], ["Ti", 0.9702, 0.2026, 0.091], ["O", 0.2612, 0.1053, 0.8351], ["O", 0.016, 0.5489, 0.6171], ["O", 0.3876, 0.7608, 0.0526], ["O", 0.8745, 0.9583, 0.6215], ["O", 0.5262, 0.1439, 0.6948], ["O", 0.8526, 0.7646, 0.4383], ["Ti", 0.3052, 0.9776, 0.9264], ["Hf", 0.5299, 0.4321, 0.3153], ["O", 0.1011, 0.1256, 0.1417], ["Hf", 0.0242, 0.8684, 0.3827], ["Ti", 0.8282, 0.4377, 0.1813], ["Ti", 0.9491, 0.7088, 0.1088], ["Ti", 0.2841, 0.8699, 0.4768], ["O", 0.3753, 0.9871, 0.5344], ["Hf", 0.0946, 0.1205, 0.4832], ["O", 0.2706, 0.4879, 0.6114], ["O", 0.9955, 0.9918, 0.8573], ["Ti", 0.0401, 0.405, 0.895], ["Ti", 0.5901, 0.0172, 0.2828], ["Hf", 0.9235, 0.6278, 0.7826], ["Ti", 0.5617, 0.8158, 0.0089], ["O", 0.9026, 0.7331, 0.9227], ["O", 0.9577, 0.3333, 0.2062], ["O", 0.9654, 0.5329, 0.0995], ["O", 0.3904, 0.7766, 0.3687], ["O", 0.8352, 0.4627, 0.5352], ["O", 0.2334, 0.1692, 0.3826], ["O", 0.134, 0.9407, 0.523], ["O", 0.509, 0.5767, 0.6647], ["O", 0.3232, 0.7368, 0.5733], ["O", 0.9776, 0.0428, 0.3759], ["O", 0.7712, 0.6642, 0.6746], ["O", 0.8157, 0.5675, 0.2962], ["O", 0.2393, 0.5371, 0.1049], ["Ti", 0.6206, 0.2802, 0.0949], ["Hf", 0.9545, 0.5976, 0.4299], ["O", 0.4909, 0.3877, 0.1317], ["Ti", 0.6819, 0.5084, 0.6234], ["O", 0.3612, 0.2063, 0.0591], ["O", 0.9432, 0.2567, 0.9299], ["O", 0.6934, 0.3599, 0.2508], ["O", 0.4004, 0.5243, 0.9293], ["O", 0.6048, 0.1424, 0.1817], ["O", 0.1372, 0.3503, 0.0247], ["O", 0.5531, 0.8471, 0.2006], ["O", 0.197, 0.8839, 0.3097], ["O", 0.4681, 0.9439, 0.9067], ["O", 0.2394, 0.3405, 0.2393], ["O", 0.6408, 0.9094, 0.7147], ["O", 0.7772, 0.1101, 0.813], ["O", 0.0937, 0.4992, 0.3472], ["O", 0.6079, 0.6984, 0.9319], ["Hf", 0.7699, 0.2946, 0.8481], ["Ti", 0.9252, 0.0721, 0.7273], ["O", 0.2958, 0.2391, 0.5915], ["O", 0.2162, 0.8483, 0.8812], ["O", 0.3215, 0.346, 0.8268], ["O", 0.0943, 0.5571, 0.8698], ["Hf", 0.4654, 0.6463, 0.4775], ["O", 0.2958, 0.6479, 0.7814], ["Hf", 0.2614, 0.6632, 0.964], ["Hf", 0.1718, 0.6507, 0.6392], ["Ti", 0.2239, 0.2316, 0.7387], ["Hf", 0.6993, 0.7338, 0.297], ["O", 0.4115, 0.0236, 0.2715], ["O", 0.5629, 0.6122, 0.2923], ["O", 0.601, 0.068, 0.4373], ["O", 0.0909, 0.7176, 0.4835], ["Hf", 0.2734, 0.1404, 0.1983], ["O", 0.7472, 0.9339, 0.2733], ["O", 0.8388, 0.1123, 0.1081], ["Ti", 0.8046, 0.9478, 0.1099], ["Ti", 0.0393, 0.8434, 0.9069], ["O", 0.0917, 0.3466, 0.7482]]}, "run_times": ["r²SCAN and HSE06 on the channel's crystal in our DFT code (8 atoms): 322 s on 16 vCPUs (Intel Xeon).", "melt, quench and vibrations of the glass with PET-MAD, 6 runs (102 atoms): 2,140 to 2,190 s each on 4 vCPUs (AMD EPYC).", "r²SCAN relaxation of the glass in our DFT code, 6 runs (102 atoms): 198 to 529 s each on 16 vCPUs (AMD EPYC, Intel Xeon).", "levels of the glass in our DFT code, once with HSE06 and twice with dielectric-dependent PBE0, 6 runs (102 atoms): 435 to 1,007 s each on 16 vCPUs (AMD EPYC, Intel Xeon).", "melt and quench of the insulator on the channel with PET-MAD, 10 runs (238 atoms): 1,167 to 1,710 s each on 16 vCPUs (AMD EPYC).", "r²SCAN relaxation of the stack in our DFT code, 10 runs (238 atoms): 309 to 554 s each on 16 vCPUs (AMD EPYC, Intel Xeon)."]}